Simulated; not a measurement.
{"formula": "PrAsS", "space_group": "Pnma", "property": "orbital make-up of the electronic states", "method": {"name": "r²SCAN, with Löwdin's projections of the states", "program": "our DFT code", "known_error": "In our tests on 61 crystals, our DFT code and VASP agreed within 0.05 eV on a centre and 1 point on a share nine times in ten, but another choice of orbitals often changes a share by 10 to 60% of itself, and typically moves a centre by 0.1 eV, or by 0.3 for an early metal's d and 0.7 for a metal's p."}, "notes": ["Our DFT code projects the states on free atoms' orbitals, made orthogonal by Löwdin's method, and our own script averages over energy, so counts and shares are approximate.", "A shell's centre is the mean energy of the middle 80% of its filled states, over all its element's atoms, and its marks are the means around their 10% and 90% points. Its count includes its share of the bonds, so a formally empty shell has one too.", "Energies are from the Fermi level, and states are counted down to −17 eV. A shell may have gaps between its marks, so its centre is a mean and needn't be a level. Weight in a distant band can pull a mark far out, and the centre too.", "Densities of states are of both spins, and are converged to about 5%, except beside narrow peaks and in dips. Those at the Fermi level are averaged over about 0.1 eV, so beside a steep edge they take in its tail.", "The rest of the states lies in shells that aren't named, such as most elements' outer s, or in no orbital, as between the atoms. Most metals' empty p shells aren't projected on, so their neighbours' counts and shares take in part of that weight.", "The d shell of Pr is wide enough to take in part of the neighbours' states, so its weight in the filled states and at the Fermi level can be too high.", "The remaining notes are on the crystal's structure and ground state.", "Pr is calculated as trivalent, with its 4f electrons held in the core, so their moment and levels are left out. Its PAW file is pslibrary's, regenerated with an added f projector that was set by agreement with VASP."], "caution": "The crystal's structure or ground state is in some doubt; see the notes after the results.", "values": {"filled_shells": {"Pr 5d": {"electrons_per_atom": 1.9, "centre_eV": null, "lower_mark_eV": null, "upper_mark_eV": -1.1}, "As 4s": {"electrons_per_atom": 1.7, "centre_eV": -10.61, "lower_mark_eV": -12.9, "upper_mark_eV": -5.7}, "As 4p": {"electrons_per_atom": 3.4, "centre_eV": -2.86, "lower_mark_eV": null, "upper_mark_eV": -1.0}, "S 3p": {"electrons_per_atom": 4.7, "centre_eV": -2.85, "lower_mark_eV": -4.1, "upper_mark_eV": -1.5}}, "states_at_the_fermi_level_per_eV_per_atom": 0.004, "mean_states_per_eV_per_atom_in_ranges_from_the_fermi_level": {"−1.5 to 0 eV": 0.34, "−0.3 to 0 eV": 0.005, "0 to 0.3 eV": 0.01, "0 to 1.5 eV": 0.14}, "shares_at_the_fermi_level_percent": {"As 4p": 45, "Pr 5d": 29, "As 4s": 16, "S 3p": 6, "the rest": 4}, "states_at_the_fermi_level_per_eV_per_atom_of_its_element": {"Pr 5d": 0.003, "As 4s": 0.002, "As 4p": 0.005, "S 3p": 0.001}}, "structure": {"cell": {"a": 17.693, "b": 3.935, "c": 4.015}, "sites": [["Pr", "4c", 0.1454, 0.25, 0.2298], ["As", "4c", 0.002, 0.25, 0.7038], ["S", "4c", 0.3132, 0.25, 0.2326]], "relaxed_in": "r²SCAN", "starting_structure": "a calculated one from the Materials Project"}, "ground_state": {"method": "r²SCAN", "program": "our DFT code", "energy_above_hull_meV_per_atom": 0, "magnetic_order_without_4f_moments": "none"}, "notes_on_the_results": {"notes": ["Part of Pr 5d lies far down, among the s bands, which pull its lower mark down to −11.0 eV, and can pull its centre too, which comes out at −3.56 eV, so neither is given as a value.", "Part of As 4p lies far down, among the s bands, which pull its lower mark down to −6.9 eV, so that isn't given as a value.", "Within 1.5 eV of the Fermi level the density of states, per eV and atom and averaged over about 0.1 eV, is highest (0.70) at the lower end of that range. Unaveraged, it is under 0.002, as in a gap or a very light band, from about −0.17 to +0.17 eV.", "The remaining notes are on the crystal's structure and ground state.", "Learned potentials relaxed some other structures of this formula and put them higher, and DFT didn't calculate them, so one may still be lower.", "The ground state's bands, in r²SCAN, touch or overlap only slightly, and that functional can close a real gap."]}, "run_times": {"this_property": ["Our DFT code, r²SCAN single point with density of states (12 atoms, 168 k-points, 1,088-point k-mesh for the density of states): 34 s on 16 vCPUs (AMD EPYC)."]}}